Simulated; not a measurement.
{"formula": "C13H11N3O3S", "space_group": "C2", "property": "orbital make-up of the electronic states", "method": {"name": "r²SCAN+rVV10, with Löwdin's projections of the states", "program": "our DFT code", "known_error": "In our tests on 61 crystals, our DFT code and VASP agreed within 0.05 eV on a centre and 1 point on a share nine times in ten, but another choice of orbitals often changes a share by 10 to 60% of itself, and typically moves a centre by 0.1 eV, or by 0.3 for an early metal's d and 0.7 for a metal's p."}, "notes": ["Our DFT code projects the states on free atoms' orbitals, made orthogonal by Löwdin's method, and our own script averages over energy, so counts and shares are approximate.", "A shell's centre is the mean energy of the middle 80% of its filled states, over all its element's atoms, and its marks are the means around their 10% and 90% points. Its count includes its share of the bonds, so a formally empty shell has one too.", "Energies are from the valence-band top, and states are counted down to −12 eV. A shell may have gaps between its marks, so its centre is a mean and needn't be a level. Weight in a distant band can pull a mark far out, and the centre too.", "The shares of the highest filled and the lowest empty state are means over any states that are degenerate with them. Those within 0.3 eV can differ, since a flatter band nearby can outweigh that state.", "The rest of the states lies in shells that aren't named, such as most elements' outer s, or in no orbital, as between the atoms."], "caution": "Some of these results are doubtful; see the notes after them.", "structure": {"cell": {"a": 11.273, "b": 6.94, "c": 15.697, "beta": 100.71}, "sites": [["C", "4c", 0.0081, 0, 0.2467], ["C", "4c", 0.0358, 0.818, 0.7212], ["C", "4c", 0.085, 0.0071, 0.3971], ["C", "4c", 0.1018, 0.6943, 0.7779], ["C", "4c", 0.1176, 0.4632, 0.1085], ["C", "4c", 0.144, 0.4237, 0.6825], ["C", "4c", 0.1549, 0.5121, 0.7646], ["C", "4c", 0.1631, 1.0034, 0.0213], ["C", "4c", 0.1789, 0.2673, 0.412], ["C", "4c", 0.2004, 0.2514, 0.6731], ["C", "4c", 0.223, 0.418, 0.8379], ["C", "4c", 0.2205, 0.7405, 0.1727], ["C", "4c", 0.231, 0.6604, 0.2548], ["H", "4c", 0.0441, 0.4599, 0.145], ["H", "4c", 0.0861, 0.4137, 0.0426], ["H", "4c", 0.0906, 0.4899, 0.6257], ["H", "4c", 0.1157, 0.745, 0.8445], ["H", "4c", 0.0872, 0.0149, 0.055], ["H", "4c", 0.154, 0.8742, 0.9813], ["H", "4c", 0.1689, 0.1297, 0.9814], ["H", "4c", 0.1903, 0.3696, 0.1407], ["H", "4c", 0.1911, 0.1853, 0.6096], ["H", "4c", 0.1878, 0.5243, 0.2631], ["H", "4c", 0.2325, 0.3866, 0.4425], ["O", "4c", 0.009, 0.0625, 0.8265], ["O", "4c", 0.1604, 0.6546, 0.1001], ["O", "4c", 0.2249, 0.4993, 0.9163], ["N", "4c", 0.0767, 0.0931, 0.3188], ["N", "4c", 0.1371, 0.263, 0.3277], ["N", "4c", 0.1495, 0.1121, 0.4584], ["S", "4c", 0.0095, 0.7902, 0.3924]], "relaxed_in": "r²SCAN+rVV10", "starting_structure": "a measured one from the Crystallography Open Database"}, "values": {"filled_shells": {"C 2p": {"electrons_per_atom": 2.6, "centre_eV": -5.42, "lower_mark_eV": -9.4, "upper_mark_eV": -1.5}, "H 1s": {"electrons_per_atom": 0.6, "centre_eV": -5.61, "lower_mark_eV": -9.2, "upper_mark_eV": -2.9}, "O 2p": {"electrons_per_atom": 4.3, "centre_eV": -4.37, "lower_mark_eV": -7.8, "upper_mark_eV": -1.2}, "N 2p": {"electrons_per_atom": 3.3, "centre_eV": -4.96, "lower_mark_eV": -10.7, "upper_mark_eV": -1.8}, "S 3p": {"electrons_per_atom": 3.8, "centre_eV": -4.17, "lower_mark_eV": -8.1, "upper_mark_eV": -0.8}}, "shares_within_0.3_eV_of_the_valence_band_top_percent": {"C 2p": 58, "O 2p": 30, "S 3p": 4, "H 1s": 3, "N 2p": 3, "the rest": 2}, "shares_within_0.3_eV_of_the_conduction_band_bottom_percent": {"C 2p": 78, "O 2p": 13, "N 2p": 5, "H 1s": 1, "the rest": 3}, "shares_of_the_highest_filled_state_percent": {"C 2p": 56, "O 2p": 33, "S 3p": 4, "N 2p": 3, "H 1s": 3, "the rest": 2}, "shares_of_the_lowest_empty_state_percent": {"C 2p": 81, "O 2p": 12, "N 2p": 3, "H 1s": 1, "the rest": 3}}, "ground_state": {"method": "r²SCAN+rVV10", "program": "our DFT code", "energy_above_hull_meV_per_atom": 310, "magnetic_order": "none"}, "notes_on_the_results": {"notes": ["What a shell has below the lowest energy that is counted, as in the 2s bands of N, O and F, is left out, so its count can be short. That limit may run through a band here, so the marks and centres of N 2p may depend on it.", "The remaining notes are on the crystal's structure and ground state.", "Its volume ends 6% smaller than in the measured structure from which it began. The calculation leaves out thermal and zero-point expansion.", "In our tests on crystals of molecules, so narrow a gap in r²SCAN+rVV10 was typically 25 to 40% narrower than HSE06's, which may itself be too narrow."]}, "run_times": {"this_property": ["Our DFT code, r²SCAN+rVV10 single point with density of states (62 atoms, 75 k-points, 400-point k-mesh for the density of states): 5.2 min on 16 vCPUs (Intel Xeon)."]}}